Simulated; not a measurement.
{"formula": "BiPS4", "space_group": "Ibca", "property": "electric field gradients and quadrupole couplings", "method": {"name": "r²SCAN+rVV10", "program": "dft", "known_error": "In our tests on 74 crystals, 83 quadrupole couplings of various elements lay typically 10% from the measured ones, and within 25% four times in five, though small ones can be far off."}, "notes": ["The gradients are for atoms at rest. Vzz is the tensor's principal value of largest size. A coupling is the size of eQVzz/h, for the isotope's tabulated quadrupole moment Q (Stone, IAEA, INDC(NDS)-0833, 2021, and for Bi arXiv:2503.19488). A site's number counts its element's sites in the structure's order. The gradients are calculated with harder PAW data than usual, which can change the gradients at elements other than Bi by about a tenth.", "Spin–orbit coupling is left out, which can move the gradients at and beside Bi. In our tests it moved some heavy elements' by next to nothing, and Bi's in Bi₂Se₃ by over half.", "The remaining notes are on the crystal's structure and ground state.", "Without spin–orbit coupling, the gap in r²SCAN+rVV10 of a compound of Pb, Bi or Po can be far wider than the real one, as it is in PbTe and Bi₂Te₃.", "With spin–orbit coupling a gap in r²SCAN+rVV10 is usually too narrow, so it needn't be nearer the real one than the gap without."], "caution": "Some of these results are doubtful; see the notes after them.", "structure": {"cell": {"a": 11.058, "b": 10.6, "c": 19.535}, "sites": [["Bi", "8e", 0, 0.25, 0.1059], ["Bi", "8e", 0, 0.25, 0.3624], ["P", "8c", 0.0366, 0, 0.25], ["P", "8d", 0.25, 0.2814, 0], ["S", "16f", 0.0707, 0.0046, 0.6646], ["S", "16f", 0.0958, 0.1108, 0.4964], ["S", "16f", 0.1409, 0.1584, 0.2578], ["S", "16f", 0.2404, 0.1738, 0.0864]], "relaxed_in": "r²SCAN+rVV10", "starting_structure": "a measured one from the Crystallography Open Database"}, "values": {"sites": {"Bi1": {"Vzz_1e21_V_per_m2": -6.95, "asymmetry": 0.8, "Vzz_axis": "at 15° to its shortest bond (to S)", "isotope": "209Bi", "quadrupole_coupling_size_MHz": 71.0, "highest_NQR_line_MHz": 11.2}, "Bi2": {"Vzz_1e21_V_per_m2": -12.3, "asymmetry": 0.37, "Vzz_axis": "along c", "isotope": "209Bi", "quadrupole_coupling_size_MHz": 126, "highest_NQR_line_MHz": 20.7}, "P1": {"Vzz_1e21_V_per_m2": -0.43, "asymmetry": 0.7}, "P2": {"Vzz_1e21_V_per_m2": -0.61, "asymmetry": 0.3}, "S1": {"Vzz_1e21_V_per_m2": 14.9, "asymmetry": 0.81, "isotope": "33S", "quadrupole_coupling_size_MHz": 24.9, "highest_NQR_line_MHz": 13.8}, "S2": {"Vzz_1e21_V_per_m2": 15.4, "asymmetry": 0.59, "isotope": "33S", "quadrupole_coupling_size_MHz": 25.9, "highest_NQR_line_MHz": 13.7}, "S3": {"Vzz_1e21_V_per_m2": 15.7, "asymmetry": 0.78, "isotope": "33S", "quadrupole_coupling_size_MHz": 26.3, "highest_NQR_line_MHz": 14.4}, "S4": {"Vzz_1e21_V_per_m2": 15.2, "asymmetry": 0.78, "isotope": "33S", "quadrupole_coupling_size_MHz": 25.4, "highest_NQR_line_MHz": 13.9}}}, "ground_state": {"method": "r²SCAN+rVV10", "program": "dft", "energy_above_hull_meV_per_atom": 0, "magnetic_order": "none"}, "notes_on_the_results": {"notes": ["By Löwdin's projections, Bi1's p orbital along the axis of Vzz holds 0.70 electrons, and the two across it 0.69 each on average; Bi2's p orbital along the axis of Vzz holds 0.73 electrons, and the two across it 0.68 each on average. These counts move charge from anions to cations, so they compare only between sites with like neighbours, and to about 0.03 electron. In our tests an imbalance of under 0.2 electron followed the gradient poorly.", "Where the asymmetry is near 1, Vzz's sign and axis say little.", "The remaining notes are on the crystal's structure and ground state.", "An estimate puts this formula's other structure higher. It rests on a stored DFT result in the DFT code's r²SCAN+D4, shifted by a fit to the scale of the DFT code's r²SCAN+rVV10. Only the shift depends on a structure that a learned potential relaxed.", "The ground state's band edges weren't searched for again with spin–orbit coupling, so its gap with that may be too wide."]}, "run_times": {"this_property": ["r²SCAN+rVV10 single point with electric field gradients (48 atoms, 32 k-points, 800 eV cutoff): 83 s on 16 vCPUs (AMD EPYC).", "r²SCAN+rVV10 single point (48 atoms, 32 k-points): 45 s on 16 vCPUs (AMD EPYC).", "Together these used 34 vCPU-minutes."]}}